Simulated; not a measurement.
{"formula": "Fe4Ni15Rh", "space_group": "P4/mmm", "property": "relaxed structure and formation energy", "method": {"name": "r²SCAN", "program": "dft", "known_error": "On magnetic metals in our tests, it missed measured formation enthalpies by 0.08 eV per atom and volumes by 2% on average. Its competing phases and elements may have used any of our builds. Put on one zero, their energies agreed within 0.13 meV per atom in nine of ten, but about one magnetic run in fifty ended in another state."}, "notes": ["A learned potential took the relaxation's first steps, and DFT finished it. No distortion of lower symmetry was looked for, except any that an order of spins or orbitals brings, so the crystal may be unstable against one.", "The hull is built from a list of measured and predicted phases of these elements, in the same method. Most of those were relaxed by a learned potential and then loosely by DFT, which in a few left the potential's cell as it was.", "In our tests the cohesive energies of 22 transition metals missed by 0.4 eV per atom on average, and a compound carries its elements' errors in proportion.", "The states at the Fermi level are averaged over about 0.1 eV.", "A label such as Fe1 counts that element's sites, in the structure's order.", "The formation energy is relative to ferromagnetic bcc Fe, ferromagnetic fcc Ni and fcc Rh.", "Our list of phases has no other structure of this formula, so none was compared.", "r²SCAN puts the magnetic metals Cr, Fe and Co too low in energy beside many of their compounds, so one that has been made can seem unstable, most of all where that element is among its competing phases. In our tests, the formation energies of CoSb, Co₂P, Zr₂Co, HfCo₂, FeGe, FeSi and Cr₃Si lay about 0.1 to 0.2 eV per atom above measured ones, but those of Pt's alloys with Cr or Fe (CrPt₃, FePt, FePt₃ and Fe₃Pt) lay about as far below.", "The calculation leaves out spin–orbit coupling, which is strong on Rh, and can change or remove the moments, and with them the order and any gap.", "r²SCAN can give a metal moments that are too large, or that the real one lacks, and can choose the wrong order."], "values": {"formation_energy_eV_per_atom": -0.095, "energy_above_hull_meV_per_atom": 12, "cohesive_energy_eV_per_atom": 4.79, "band_gap_eV": 0.0, "states_at_fermi_level_per_eV_per_atom": 0.77, "unenhanced_sommerfeld_coefficient_mJ_per_K2_per_mol_of_atoms": 1.82, "density_g_per_cm3": 9.12, "volume_Å3_per_atom": 10.99, "magnetic_order": "ferromagnetic", "kind_of_order_is_decided_in_this_method": true, "net_moment_μB_per_formula_unit": 24.57, "dimensions_of_bonding": 3, "is_polar": false, "nearest_neighbours_Å": {"Fe–Ni": 2.48, "Ni–Ni": 2.48, "Ni–Rh": 2.5}, "neighbours": {"Fe1 and Fe2": "12 Ni at 2.48 to 2.50 Å [cuboctahedron]", "Ni1": "4 Rh at 2.50 Å and 8 Ni at 2.54 Å [cuboctahedron]", "Ni2, Ni3, Ni4 and Ni6": "8 Ni at 2.48 to 2.50 Å and 4 Fe at 2.48 to 2.50 Å [cuboctahedron]", "Ni5": "8 Ni (2 at 2.48, 4 at 2.50 and 2 at 2.54 Å), 2 Fe at 2.48 Å and 2 Rh at 2.54 Å [cuboctahedron]", "Rh": "12 Ni (4 at 2.50 and 8 at 2.54 Å) [cuboctahedron]"}, "shortest_distances_of_other_pairs_Å": {"Fe–Fe": 3.5, "Rh–Rh": 3.53, "Fe–Rh": 3.58}, "lowest_mixture_of_other_formulas": [{"formula": "Fe2Ni5Rh", "space_group": "Pbam", "share_of_atoms": 0.4, "formation_energy_eV_per_atom": -0.136, "structure_is_from": "Alexandria"}, {"formula": "FeNi8", "space_group": "I4/mmm", "share_of_atoms": 0.36, "formation_energy_eV_per_atom": -0.06, "structure_is_from": "Alexandria"}, {"formula": "FeNi3", "space_group": "Pm-3m", "share_of_atoms": 0.24, "formation_energy_eV_per_atom": -0.13, "structure_is_from": "the Materials Project"}], "energy_above_that_mixture_meV_per_atom": 12}, "structure": {"cell": {"a": 3.529, "c": 17.65}, "sites": [["Fe", "2g", 0, 0, 0.2027], ["Fe", "2g", 0, 0, 0.4009], ["Ni", "1c", 0.5, 0.5, 0], ["Ni", "2e", 0, 0.5, 0.5], ["Ni", "2h", 0.5, 0.5, 0.2026], ["Ni", "2h", 0.5, 0.5, 0.4009], ["Ni", "4i", 0, 0.5, 0.1039], ["Ni", "4i", 0, 0.5, 0.3018], ["Rh", "1a", 0, 0, 0]], "relaxed_in": "r²SCAN", "before_relaxation": {"source": "a calculated one from the Alexandria database", "space_group": "P4/mmm", "cell": {"a": 3.563, "c": 17.756}, "sites": [["Fe", "2g", 0, 0, 0.203], ["Fe", "2g", 0, 0, 0.4011], ["Ni", "1c", 0.5, 0.5, 0], ["Ni", "2e", 0, 0.5, 0.5], ["Ni", "2h", 0.5, 0.5, 0.2032], ["Ni", "2h", 0.5, 0.5, 0.401], ["Ni", "4i", 0, 0.5, 0.1047], ["Ni", "4i", 0, 0.5, 0.3022], ["Rh", "1a", 0, 0, 0]]}}, "notes_on_the_results": {"notes": ["The relaxed crystal is itself among the listed phases, one from Alexandria."]}, "run_times": {"relaxation_and_ground_state": ["The learned potential PET-OMat, first guess at the structure, which DFT may not use (20 atoms): 8 s on 4 vCPUs (AMD EPYC).", "r²SCAN single point, 14 runs: from 16 s (20 atoms, 50 k-points, spin-polarised) to 5.9 min (40 atoms, 128 k-points, spin-polarised, light settings) on 4 vCPUs, summing to 37 min.", "r²SCAN single point, 3 runs (spin-polarised): from 75 s (40 atoms, 128 k-points, light settings) to 6.3 min (80 atoms, 64 k-points, light settings) on 16 vCPUs (AMD EPYC), summing to 9.4 min.", "r²SCAN relaxation (20 atoms, 256 k-points, spin-polarised, 4 steps): 79 s on 4 vCPUs (Intel Xeon 6975P-C).", "r²SCAN relaxation (40 atoms, 128 k-points, spin-polarised, 5 steps): 1.8 min on 16 vCPUs (AMD EPYC).", "r²SCAN single point, with its SCF unconverged (20 atoms, 256 k-points, spin-polarised, light settings): 9.8 min on 4 vCPUs (Intel Xeon 6975P-C).", "r²SCAN single point, 10 runs (spin-polarised, light settings): from 69 s (40 atoms, 128 k-points) to 6.2 min (20 atoms, 256 k-points) on 16 vCPUs (AMD EPYC), summing to 22 min.", "r²SCAN single point, 3 runs (40 atoms, 128 k-points, spin-polarised, light settings): 3.2 to 6.2 min each on 4 vCPUs (Intel Xeon 6975P-C), summing to 13 min.", "r²SCAN relaxation (40 atoms, 128 k-points, spin-polarised, 7 steps): 2.3 min on one H100 GPU.", "r²SCAN single point with band energies (20 atoms, 1,014 k-points, bands at 130 k-points, spin-polarised): 5.8 min on 4 vCPUs (Intel Xeon 6975P-C).", "Together these used 13 vCPU-hours and 2.3 min of an H100."]}}